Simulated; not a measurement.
{"material": "amorphous Ga₅₃Sn₃₆Zn₁₁ oxide", "family": "amorphous oxide semiconductors", "design": {"base": "Ga", "second": "Sn", "second_percent": 36, "third": "Zn", "third_percent": 11, "fourth": null, "fourth_percent": 0}, "nominal_atomic_percent": {"Ga": 20.19, "O": 61.9, "Sn": 13.71, "Zn": 4.19}, "method": "One cell of this glass, which learned potentials quenched from the melt and DFT then relaxed. One cell's values scatter about the glass's. Springs kept the hot anions from pairing. So fast a quench leaves more disorder than a real glass has, and the composition may really crystallise or unmix. VASP then calculated the cells in r²SCAN+rVV10 at one k-point, without spin. A cell counts as relaxed if no force is over 0.15 eV/Å. A learned potential proposes how the ions follow a strain or a field, and directions in which it slides are pinned. That can leave one cell's modulus a fifth too high. The moduli are Voigt's averages, an upper bound. Neighbours are counted within 1.32 times the cation's usual distance to its three nearest anions, and their means are over the cations. The mean bond length averages each kind of bond's median. The formation energy is from the elements' crystals and molecules, whose runs had their own cutoff and k-meshes, with no correction. The electrons' responses are plain r²SCAN's. ε∞ is from our DFT code, by perturbation theory on a 3×3×3 mesh, with the cells as VASP had relaxed them. The ions' part of κ is VASP's, with Born charges from a finite field at one k-point. The spectrum is VASP's, of independent electrons on a 3×3×3 mesh, with the empty bands raised by HSE06's shift. Tauc's line is fitted where α is 30,000 to 200,000 per cm, and no gap is given where it ends well below the cells' lowest transitions. The index is at 633 nm, from our DFT code's ε∞, with that spectrum's dispersion.", "check_against_measurements": {"summary": "Against measurements on dense films and bulk glasses of oxides and oxynitrides, this method's mean error, and its root-mean-square error in a change, were: density 1% low and 5% (45 cases); Young's modulus 18% low and 21% (29 cases); index 1% high and 3% (34 cases); dielectric constant κ 3% low and 37% (76 cases); Tauc gap 13% low and 23% (31 cases, and 1 with no value). Over amorphous materials of all sorts, they were 1% high and 2% for 50 bond lengths, and 1% high and 13% for 53 coordination numbers. No formation energy or thermal conductivity was compared. Those cases had ε∞ from VASP's finite field at one k-point, so the index and κ with our DFT code's ε∞ haven't been compared with measurements.", "properties": {"density": {"bar": "met", "least_change_taken_as_resolved": "12%"}, "Young's modulus": {"bar": "missed, with an error in a change of 21% (23% among films), against a bar of 11% and 64% for predicting no change", "least_change_taken_as_resolved": "26%"}, "refractive index": {"bar": "missed, with an error in a change of 4.1% among films, against a bar of 3.5% and 19% for predicting no change", "least_change_taken_as_resolved": "7%"}, "dielectric constant κ": {"bar": "missed, with an error in a change of 37% (45% among films), against a bar of 15% and 90% for predicting no change", "least_change_taken_as_resolved": "57%"}, "mean bond length": {"bar": "missed, with an error in a change of 2.7% among films, against a bar of 2% and 22% for predicting no change", "least_change_taken_as_resolved": "4%"}, "mean coordination number": {"bar": "missed, with an error in a change of 13% (15% among films), against a bar of 10% and 69% for predicting no change", "least_change_taken_as_resolved": "17%"}}}, "atoms_in_the_cell": {"Ga": 20, "O": 61, "Sn": 13, "Zn": 5}, "density_g_per_cm3": 5.764, "youngs_modulus_gpa": 111.888, "mean_coordination": 5.026, "mean_bond_length_angstrom": 1.974, "formation_energy_ev_per_atom": -1.843, "static_dielectric_constant": 14.806, "refractive_index": 2.012, "bulk_modulus_gpa": 108.809, "shear_modulus_gpa": 42.107, "electronic_dielectric_constant": 3.895, "hse06_gap_between_levels_at_gamma_ev": 2.825, "failures": [], "structure_from_the_learned_potential": {"cubic_cell_side_angstrom": 10.715, "positions_angstrom": {"Ga": [[3.284, 10.347, 1.483], [6.717, 3.424, 7.865], [6.451, 2.483, 3.656], [5.578, 5.364, 6.24], [6.518, 10.705, 1.283], [7.005, 0.681, 8.735], [1.708, 2.847, 7.465], [0.63, 1.313, 1.431], [4.068, 8.961, 4.483], [0.863, 9.682, 4.86], [4.163, 6.282, 8.568], [0.837, 0.433, 9.031], [8.155, 4.399, 5.349], [10.575, 6.416, 4.091], [6.28, 8.339, 7.987], [5.258, 5.789, 3.397], [5.621, 0.538, 5.993], [5.248, 7.669, 0.591], [4.178, 3.457, 9.298], [10.24, 4.379, 2.049]], "O": [[10.028, 0.121, 2.051], [4.143, 5.28, 4.795], [2.481, 10.336, 9.164], [8.215, 8.393, 3.566], [3.152, 5.125, 9.743], [5.203, 6.063, 1.547], [5.709, 10.063, 8.315], [3.052, 2.941, 3.313], [6.732, 5.938, 4.692], [7.272, 0.998, 2.7], [2.691, 7.496, 8.4], [7.735, 8.364, 6.64], [3.482, 10.296, 3.377], [2.276, 2.972, 5.752], [9.428, 5.999, 2.553], [0.34, 8.218, 3.824], [5.56, 7.133, 9.509], [9.441, 3.364, 6.341], [7.994, 8.011, 9.073], [9.394, 5.803, 5.359], [9.532, 8.49, 0.795], [10.541, 2.601, 2.578], [5.649, 9.544, 5.313], [1.535, 9.677, 1.064], [0.285, 9.162, 6.537], [8.394, 3.553, 1.097], [6.806, 4.331, 9.635], [5.543, 2.098, 8.638], [8.824, 10.605, 8.114], [7.101, 1.211, 6.777], [4.84, 0.625, 1.194], [5.159, 1.584, 4.5], [5.123, 7.675, 3.716], [8.296, 2.396, 8.599], [0.066, 9.444, 9.339], [3.785, 0.583, 6.372], [6.585, 8.778, 1.269], [10.611, 6.988, 7.841], [7.476, 5.334, 7.396], [1.104, 6.953, 0.083], [7.565, 6.155, 0.542], [1.063, 4.486, 7.952], [5.19, 7.124, 6.945], [2.379, 1.32, 1.178], [0.358, 3.985, 0.371], [4.686, 4.634, 7.795], [5.873, 3.988, 2.789], [6.456, 3.685, 5.962], [8.177, 3.043, 4.004], [2.535, 8.725, 5.445], [1.386, 6.017, 5.503], [1.223, 0.637, 4.357], [7.567, 0.396, 10.523], [10.518, 1.388, 10.368], [9.375, 0.395, 5.106], [4.807, 3.408, 0.328], [3.754, 8.695, 0.473], [0.427, 1.477, 7.58], [2.834, 2.295, 8.781], [0.952, 5.107, 3.174], [9.576, 5.001, 9.28]], "Sn": [[1.954, 8.602, 10.119], [1.128, 5.324, 9.761], [1.563, 7.543, 6.755], [2.348, 4.484, 4.454], [8.217, 7.533, 1.81], [9.184, 1.444, 6.799], [9.168, 1.342, 3.398], [6.441, 4.412, 0.901], [9.459, 8.711, 7.806], [3.076, 1.333, 4.585], [9.358, 3.129, 10.129], [6.871, 7.983, 4.896], [7.805, 6.034, 9.236]], "Zn": [[3.97, 0.591, 8.364], [9.259, 10.189, 10.664], [0.147, 8.933, 2.095], [10.099, 5.13, 7.102], [3.838, 2.467, 1.599]]}}, "structure_relaxed_by_dft": {"cubic_cell_side_angstrom": 10.69, "positions_angstrom": {"Ga": [[3.271, 10.322, 1.469], [6.659, 3.362, 7.774], [6.426, 2.614, 3.889], [5.534, 5.344, 6.181], [6.531, 0.021, 1.344], [7.013, 0.675, 8.743], [1.714, 2.827, 7.458], [0.644, 1.293, 1.445], [4.059, 8.931, 4.459], [0.848, 9.685, 4.854], [4.164, 6.242, 8.528], [0.857, 0.442, 9.024], [8.159, 4.463, 5.348], [10.555, 6.416, 4.079], [6.261, 8.309, 7.945], [5.249, 5.789, 3.352], [5.585, 0.512, 6.022], [5.242, 7.662, 0.573], [4.174, 3.425, 9.299], [10.177, 4.356, 2.055]], "O": [[9.977, 0.118, 2.045], [4.121, 5.301, 4.761], [2.488, 10.288, 9.143], [8.219, 8.414, 3.525], [3.174, 5.104, 9.735], [5.187, 6.041, 1.497], [5.712, 10.049, 8.247], [3.056, 2.944, 3.315], [6.732, 5.949, 4.666], [7.226, 1.037, 2.772], [2.683, 7.463, 8.397], [7.728, 8.318, 6.612], [3.447, 10.267, 3.365], [2.275, 2.975, 5.742], [9.371, 5.981, 2.57], [0.356, 8.206, 3.817], [5.565, 7.105, 9.466], [9.422, 3.38, 6.339], [7.97, 7.954, 9.036], [9.384, 5.872, 5.393], [9.52, 8.452, 0.765], [10.535, 2.59, 2.582], [5.632, 9.499, 5.325], [1.505, 9.676, 1.055], [0.268, 9.144, 6.525], [8.381, 3.52, 1.089], [6.747, 4.298, 9.594], [5.514, 2.061, 8.616], [8.773, 10.568, 8.076], [7.078, 1.28, 6.73], [4.839, 0.603, 1.176], [5.128, 1.52, 4.487], [5.131, 7.677, 3.655], [8.266, 2.379, 8.574], [0.065, 9.425, 9.314], [3.74, 0.576, 6.386], [6.586, 8.766, 1.25], [10.619, 6.974, 7.859], [7.378, 5.241, 7.317], [1.114, 6.928, 0.126], [7.567, 6.11, 0.526], [1.09, 4.47, 7.963], [5.142, 7.088, 6.925], [2.39, 1.334, 1.156], [0.341, 3.993, 0.367], [4.665, 4.565, 7.737], [5.868, 4.003, 2.805], [6.4, 3.645, 5.79], [8.223, 3.128, 3.969], [2.53, 8.714, 5.439], [1.398, 5.991, 5.515], [1.205, 0.668, 4.334], [7.568, 0.42, 10.534], [10.494, 1.385, 10.346], [9.357, 0.406, 5.088], [4.821, 3.355, 0.346], [3.728, 8.66, 0.473], [0.42, 1.464, 7.557], [2.802, 2.265, 8.807], [0.935, 5.09, 3.168], [9.527, 4.979, 9.211]], "Sn": [[1.936, 8.574, 10.102], [1.148, 5.319, 9.759], [1.566, 7.539, 6.744], [2.337, 4.479, 4.438], [8.195, 7.509, 1.779], [9.166, 1.446, 6.781], [9.121, 1.37, 3.384], [6.438, 4.378, 0.904], [9.44, 8.679, 7.804], [3.065, 1.333, 4.586], [9.343, 3.12, 10.088], [6.883, 7.985, 4.851], [7.751, 5.979, 9.177]], "Zn": [[3.964, 0.577, 8.372], [9.268, 10.197, 10.681], [0.127, 8.909, 2.093], [10.144, 5.12, 7.077], [3.887, 2.417, 1.647]]}}, "run_times": ["r²SCAN response to a field in our DFT code, 4 runs (97 to 100 atoms): 27 to 31 s each on one H100."]}